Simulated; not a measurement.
{"formula": "TlAgFe2Br8", "space_group": "C2/m", "property": "band gap", "method": {"name": "HSE06, without phonons or spin–orbit coupling, but for the values that name the coupling", "program": "dft", "known_error": "In our tests on 44 magnetic insulators of 3d metals, HSE06 missed the measured gap, mostly an edge of absorption, by 0.7 eV on average, and was usually too wide."}, "notes": ["Whether the gap is direct is judged in the zone of the magnetic cell, which is twice as large as the crystal's primitive cell and folds its bands.", "That is with the moments along c, and is only an estimate, since a magnet's band edges may be other states in the two methods.", "The remaining notes are on the crystal's structure and ground state.", "r²SCAN+U+rVV10 can choose the wrong magnetic order, or give one to a crystal that really has none."], "caution": "The crystal's structure or ground state is in some doubt; see the notes after the results.", "structure": {"cell": {"a": 10.716, "b": 7.677, "c": 9.462, "beta": 97.61}, "sites": [["Tl", "2a", 0, 0, 0], ["Ag", "2c", 0, 0, 0.5], ["Fe", "4i", 0.3937, 0, 0.7226], ["Br", "4i", 0.2581, 0, 0.5072], ["Br", "4i", 0.3053, 0, 0.9364], ["Br", "8j", 0.0267, 0.2525, 0.7227]], "relaxed_in": "r²SCAN+U+rVV10 (U = 2.5 eV on Fe)", "starting_structure": "a calculated one from the Alexandria database"}, "values": {"band_gap_eV": 2.29, "gap_type": "direct", "least_direct_gap_eV": 2.29, "band_gap_with_spin_orbit_eV": 2.27, "sizes_of_the_largest_moments_within_atomic_spheres_μB": {"Fe": 3.91, "Br": 0.14}}, "ground_state": {"method": "r²SCAN+U+rVV10", "program": "dft", "energy_above_hull_meV_per_atom": 40, "band_gap_eV": 1.49, "band_gap_with_spin_orbit_eV": 1.46, "magnetic_order": "antiferromagnetic"}, "notes_on_the_results": {"notes": ["The gap with spin–orbit coupling is HSE06's, less the 0.02 eV that the coupling takes from the gap in r²SCAN+U+rVV10 on this structure.", "The remaining notes are on the crystal's structure and ground state.", "In its magnetic order, a distortion shifts atoms by up to 0.02 Å, which is averaged out in the structure that is given."]}, "run_times": {"this_property": ["HSE06 single point with band energies (24 atoms, 12 k-points, bands at 4 k-points, spin-polarised): 89 s on 32 vCPUs (Intel Xeon)."]}}